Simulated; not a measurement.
{"series": "Core levels of the products of the adsorption of trimethylsilyl compounds, Me3SiX, on bare Mo(110)", "what_changes": "the group X", "about": "These values are gathered from the members' own records, and the series may have further members that aren't given here. A pair of members is compared in the methods that have both. The methods disagree on it if two put it in opposite orders, each by more than any stated margin, and it's otherwise too close to tell if one is within that margin. Signs are counted likewise. A percentage is null where the mean size is within the margin. Agreement between methods doesn't show that they're right.", "quantities": [{"quantity": "Si 2p3/2 binding energy from the Fermi level, in eV", "methods_and_checks": ["Plane-wave PAW DFT in VASP 6.6.1, as the difference of total energies with and without a core hole, corrected on a surface for the hole's periodic images. Each functional takes the same structure, which r²SCAN+rVV10 in our DFT code relaxed, mostly from a learned potential's proposal. Each element's binding energies are tied to one measured line, so the functionals' agreement on their size shows little, and it's their changes between members that test them. The runs have a frozen core, and on our test molecules r²SCAN's 2p shifts of Al, Si, P and S were on average 6 to 7% larger than all-electron PySCF's, by up to 0.6 eV, and some metals' were off by as large a share or more. A small shift whose initial- and final-state parts nearly cancel can be off by a larger one. A member with unlike atoms of an element gives the sort that its note names. Unless the quantity names an element, that atom can be of another element from one member to the next, as the one that binds comes first. Outside metals each face has its own zero, its vacuum level, so a change of binding energy between faces includes that of their potentials, and spectra wouldn't show it as it stands. Members can differ in their site and coverage, and their own records have the known errors."], "members": [{"member": "SiMe3F", "note": "2p3/2 of Si in C2H6FSi, bonded to F and 2 C, and to 2 Mo of the surface; its sort is unchecked against measurements", "r²SCAN": 100.58, "RPBE": 100.58, "PBEsol": 100.61}, {"member": "SiMe3Cl", "note": "2p3/2 of Si in C3H9Si, bonded to 3 C, and to 3 Mo of the surface; its sort is unchecked against measurements", "r²SCAN": 99.81, "RPBE": 99.85, "PBEsol": 99.89}, {"member": "SiMe3(NMe2)", "note": "2p3/2 of Si in C4H12NSi, bonded to N and 2 C, and to 2 Mo of the surface; its sort is unchecked against measurements", "r²SCAN": 100.3, "RPBE": 100.31, "PBEsol": 100.35}], "agreement": {"margin": 0.1, "all methods": {"on_each_member's_sign": {"agree": 3, "disagree": 0}, "on_each_pair's_order": {"agree": 3, "disagree": 0}}, "RPBE against r²SCAN": {"on_each_member's_sign": {"agree": 3, "disagree": 0}, "on_each_pair's_order": {"agree": 3, "disagree": 0}, "mean_difference": 0.0167, "mean_absolute_difference_as_percent_of_the_mean_size": 0.0, "mean_absolute_difference_in_changes_between_members_as_percent_of_their_mean_size": 5.2}, "PBEsol against r²SCAN": {"on_each_member's_sign": {"agree": 3, "disagree": 0}, "on_each_pair's_order": {"agree": 3, "disagree": 0}, "mean_difference": 0.0533, "mean_absolute_difference_as_percent_of_the_mean_size": 0.1, "mean_absolute_difference_in_changes_between_members_as_percent_of_their_mean_size": 6.5}}}, {"quantity": "shift of the named atom's line from the free molecule's, in eV", "methods_and_checks": ["Plane-wave PAW DFT in VASP 6.6.1, as the difference of total energies with and without a core hole, corrected on a surface for the hole's periodic images. Each functional takes the same structure, which r²SCAN+rVV10 in our DFT code relaxed, mostly from a learned potential's proposal. Each element's binding energies are tied to one measured line, so the functionals' agreement on their size shows little, and it's their changes between members that test them. The runs have a frozen core, and on our test molecules r²SCAN's 2p shifts of Al, Si, P and S were on average 6 to 7% larger than all-electron PySCF's, by up to 0.6 eV, and some metals' were off by as large a share or more. A small shift whose initial- and final-state parts nearly cancel can be off by a larger one. A member with unlike atoms of an element gives the sort that its note names. Unless the quantity names an element, that atom can be of another element from one member to the next, as the one that binds comes first. Outside metals each face has its own zero, its vacuum level, so a change of binding energy between faces includes that of their potentials, and spectra wouldn't show it as it stands. Members can differ in their site and coverage, and their own records have the known errors."], "members": [{"member": "SiMe3F", "note": "2p3/2 of Si in C2H6FSi, bonded to F and 2 C, and to 2 Mo of the surface; counted from free SiMe3F's Si bonded to F and 3 C; its sort is unchecked against measurements", "r²SCAN": -1.84, "RPBE": -1.92, "PBEsol": -1.66}, {"member": "SiMe3Cl", "note": "2p3/2 of Si in C3H9Si, bonded to 3 C, and to 3 Mo of the surface; counted from free SiMe3Cl's Si bonded to 3 C and Cl; its sort is unchecked against measurements", "r²SCAN": -2.47, "RPBE": -2.51, "PBEsol": -2.27}, {"member": "SiMe3(NMe2)", "note": "2p3/2 of Si in C4H12NSi, bonded to N and 2 C, and to 2 Mo of the surface; counted from free SiMe3(NMe2)'s Si bonded to N and 3 C; its sort is unchecked against measurements", "r²SCAN": -0.92, "RPBE": -1.03, "PBEsol": -0.77}], "agreement": {"margin": 0.1, "all methods": {"on_each_member's_sign": {"agree": 3, "disagree": 0}, "on_each_pair's_order": {"agree": 3, "disagree": 0}}, "RPBE against r²SCAN": {"on_each_member's_sign": {"agree": 3, "disagree": 0}, "on_each_pair's_order": {"agree": 3, "disagree": 0}, "mean_difference": -0.0767, "mean_absolute_difference_as_percent_of_the_mean_size": 4.4, "mean_absolute_difference_in_changes_between_members_as_percent_of_their_mean_size": 4.5}, "PBEsol against r²SCAN": {"on_each_member's_sign": {"agree": 3, "disagree": 0}, "on_each_pair's_order": {"agree": 3, "disagree": 0}, "mean_difference": 0.177, "mean_absolute_difference_as_percent_of_the_mean_size": 10.1, "mean_absolute_difference_in_changes_between_members_as_percent_of_their_mean_size": 3.2}}}, {"quantity": "C 1s binding energy from the Fermi level, in eV", "methods_and_checks": ["Plane-wave PAW DFT in VASP 6.6.1, as the difference of total energies with and without a core hole, corrected on a surface for the hole's periodic images. Each functional takes the same structure, which r²SCAN+rVV10 in our DFT code relaxed, mostly from a learned potential's proposal. Each element's binding energies are tied to one measured line, so the functionals' agreement on their size shows little, and it's their changes between members that test them. The runs have a frozen core, and on our test molecules r²SCAN's 2p shifts of Al, Si, P and S were on average 6 to 7% larger than all-electron PySCF's, by up to 0.6 eV, and some metals' were off by as large a share or more. A small shift whose initial- and final-state parts nearly cancel can be off by a larger one. A member with unlike atoms of an element gives the sort that its note names. Unless the quantity names an element, that atom can be of another element from one member to the next, as the one that binds comes first. Outside metals each face has its own zero, its vacuum level, so a change of binding energy between faces includes that of their potentials, and spectra wouldn't show it as it stands. Members can differ in their site and coverage, and their own records have the known errors."], "members": [{"member": "SiMe3F", "note": "1s of C in CH3, bonded to 3 H, and to 3 Mo of the surface; its sort is unchecked against measurements", "r²SCAN": 284.16, "RPBE": 284.22, "PBEsol": 284.29}, {"member": "SiMe3Cl", "note": "1s of C in C3H9Si, bonded to 3 H and Si, and to Mo of the surface; its sort is unchecked against measurements", "r²SCAN": 283.96, "RPBE": 283.99, "PBEsol": 284.0}, {"member": "SiMe3(NMe2)", "note": "1s of C in CH3, bonded to 3 H, and to 3 Mo of the surface; its sort is unchecked against measurements", "r²SCAN": 284.25, "RPBE": 284.3, "PBEsol": 284.37}], "agreement": {"margin": 0.1, "all methods": {"on_each_member's_sign": {"agree": 3, "disagree": 0}, "on_each_pair's_order": {"agree": 2, "disagree": 0, "too_close_to_tell": 1}}, "RPBE against r²SCAN": {"on_each_member's_sign": {"agree": 3, "disagree": 0}, "on_each_pair's_order": {"agree": 2, "disagree": 0, "too_close_to_tell": 1}, "mean_difference": 0.0467, "mean_absolute_difference_as_percent_of_the_mean_size": 0.0, "mean_absolute_difference_in_changes_between_members_as_percent_of_their_mean_size": 10.3}, "PBEsol against r²SCAN": {"on_each_member's_sign": {"agree": 3, "disagree": 0}, "on_each_pair's_order": {"agree": 2, "disagree": 0, "too_close_to_tell": 1}, "mean_difference": 0.0967, "mean_absolute_difference_as_percent_of_the_mean_size": 0.0, "mean_absolute_difference_in_changes_between_members_as_percent_of_their_mean_size": 31.0}}}, {"quantity": "shift from the substrate's own line, of a surface atom that the species has changed, in eV", "methods_and_checks": ["Plane-wave PAW DFT in VASP 6.6.1, as the difference of total energies with and without a core hole, corrected on a surface for the hole's periodic images. Each functional takes the same structure, which r²SCAN+rVV10 in our DFT code relaxed, mostly from a learned potential's proposal. Each element's binding energies are tied to one measured line, so the functionals' agreement on their size shows little, and it's their changes between members that test them. The runs have a frozen core, and on our test molecules r²SCAN's 2p shifts of Al, Si, P and S were on average 6 to 7% larger than all-electron PySCF's, by up to 0.6 eV, and some metals' were off by as large a share or more. A small shift whose initial- and final-state parts nearly cancel can be off by a larger one. A member with unlike atoms of an element gives the sort that its note names. Unless the quantity names an element, that atom can be of another element from one member to the next, as the one that binds comes first. Outside metals each face has its own zero, its vacuum level, so a change of binding energy between faces includes that of their potentials, and spectra wouldn't show it as it stands. Members can differ in their site and coverage, and their own records have the known errors."], "members": [{"member": "SiMe3F", "note": "3d5/2 of surface Mo bonded to 10 Mo, and to F of the species; its sort is unchecked against measurements", "r²SCAN": -0.04, "RPBE": -0.06, "PBEsol": -0.05}, {"member": "SiMe3Cl", "note": "3d5/2 of surface Mo bonded to 10 Mo, and to Cl of the species; its sort is unchecked against measurements", "r²SCAN": -0.16, "RPBE": -0.18, "PBEsol": -0.17}, {"member": "SiMe3(NMe2)", "note": "3d5/2 of surface Mo bonded to 10 Mo, and to N of the species; its sort is unchecked against measurements", "r²SCAN": -0.12, "RPBE": -0.13, "PBEsol": -0.12}], "agreement": {"margin": 0.1, "all methods": {"on_each_member's_sign": {"agree": 2, "disagree": 0, "too_close_to_tell": 1}, "on_each_pair's_order": {"agree": 1, "disagree": 0, "too_close_to_tell": 2}}, "RPBE against r²SCAN": {"on_each_member's_sign": {"agree": 2, "disagree": 0, "too_close_to_tell": 1}, "on_each_pair's_order": {"agree": 1, "disagree": 0, "too_close_to_tell": 2}, "mean_difference": -0.0167, "mean_absolute_difference_as_percent_of_the_mean_size": 15.6, "mean_absolute_difference_in_changes_between_members_as_percent_of_their_mean_size": null}, "PBEsol against r²SCAN": {"on_each_member's_sign": {"agree": 2, "disagree": 0, "too_close_to_tell": 1}, "on_each_pair's_order": {"agree": 1, "disagree": 0, "too_close_to_tell": 2}, "mean_difference": -0.00667, "mean_absolute_difference_as_percent_of_the_mean_size": 6.3, "mean_absolute_difference_in_changes_between_members_as_percent_of_their_mean_size": null}}}]}